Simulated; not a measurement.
{"formula": "LiYHf2N4", "space_group": "Cmcm", "property": "relaxed structure and formation energy", "method": {"name": "r²SCAN", "program": "dft", "known_error": "On compounds other than oxides and halides in our tests, it missed measured formation enthalpies by 0.06 eV per atom and volumes by 1.6% on average. Its competing phases and elements may have used any of our builds. Put on one zero, their energies agreed within 0.13 meV per atom in nine of ten, but about one magnetic run in fifty ended in another state."}, "notes": ["A learned potential took the relaxation's first steps, and DFT finished it. No distortion of lower symmetry was looked for, except any that an order of spins or orbitals brings, so the crystal may be unstable against one.", "The values with spin–orbit coupling rest on a further run, with no atom moved. All the others leave it out.", "The hull is built from a list of measured and predicted phases of these elements, in the same method. Most of those were relaxed by a learned potential and then loosely by DFT, which in a few left the potential's cell as it was.", "In our tests the cohesive energies of 22 transition metals missed by 0.4 eV per atom on average, and a compound carries its elements' errors in proportion.", "A label such as N1 counts that element's sites, in the structure's order.", "The formation energy is relative to bcc Li, hcp Y (ferromagnetic in r²SCAN, unlike the real metal; the moments lower that metal by about 40 meV per Y atom), hcp Hf and N₂ molecules.", "Our list of phases has no other structure of this formula, so none was compared."], "caution": "Some of these results are doubtful; see the notes after them.", "values": {"formation_energy_eV_per_atom": -1.772, "energy_above_hull_meV_per_atom": 52, "cohesive_energy_eV_per_atom": 6.47, "band_gap_eV": 0.51, "gap_is_direct": false, "least_direct_gap_eV": 0.9, "density_g_per_cm3": 9.09, "volume_Å3_per_atom": 11.62, "magnetic_order": "none", "formation_energy_with_spin_orbit_eV_per_atom": -1.771, "band_gap_with_spin_orbit_eV": 0.51, "least_direct_gap_with_spin_orbit_eV": 0.9, "dimensions_of_bonding": 3, "is_polar": false, "nearest_neighbours_Å": {"Li–N": 1.87, "Hf–N": 2.16, "Y–N": 2.34}, "neighbours": {"Li": "4 N (2 at 1.87 and 2 at 1.95 Å) [LiN₄ tetrahedron]", "Y": "8 N (2 at 2.34, 4 at 2.59 and 2 at 2.95 Å), 3 Li (1 at 2.79 and 2 at 2.97 Å), 2 Y at 3.23 Å and 10 Hf (2 at 3.45, 4 at 3.66 and 4 at 3.75 Å)", "Hf": "6 N at 2.16 to 2.25 Å, 2 Li at 2.65 Å, 5 Hf (1 at 3.10, 2 at 3.21 and 2 at 3.23 Å) and 5 Y (1 at 3.45, 2 at 3.66 and 2 at 3.75 Å) [HfN₆ octahedron, angles 85 to 94°]", "N1": "4 Hf at 2.24 Å and 2 Y at 2.95 Å", "N2": "2 Li at 1.95 Å (112° apart), 2 Hf at 2.25 Å and 2 Y at 2.34 Å", "N3": "1 Li at 1.87 Å, 3 Hf (1 at 2.16 and 2 at 2.20 Å) and 2 Y at 2.59 Å"}, "shortest_distances_of_other_pairs_Å": {"Li–Li": 3.23}, "lowest_mixture_of_other_formulas": [{"formula": "LiHf2N3", "space_group": "Immm", "share_of_atoms": 0.75, "formation_energy_eV_per_atom": -1.78, "structure_is_by_analogy": true}, {"formula": "YN", "space_group": "Fm-3m", "share_of_atoms": 0.25, "formation_energy_eV_per_atom": -1.959, "structure_is_from": "the Materials Project"}], "energy_above_that_mixture_meV_per_atom": 52}, "structure": {"cell": {"a": 3.225, "b": 10.571, "c": 10.909}, "sites": [["Li", "4c", 0, 0.1575, 0.25], ["Y", "4c", 0, 0.8931, 0.25], ["Hf", "8f", 0, 0.3667, 0.5588], ["N", "4a", 0, 0, 0], ["N", "4c", 0, 0.5538, 0.25], ["N", "8f", 0, 0.2641, 0.1127]], "relaxed_in": "r²SCAN", "before_relaxation": {"source": "a calculated one from the Alexandria database", "space_group": "Cmcm", "cell": {"a": 3.239, "b": 10.617, "c": 10.961}, "sites": [["Li", "4c", 0, 0.1568, 0.25], ["Y", "4c", 0, 0.8929, 0.25], ["Hf", "8f", 0, 0.3667, 0.5585], ["N", "4a", 0, 0, 0], ["N", "4c", 0, 0.5534, 0.25], ["N", "8f", 0, 0.2638, 0.1123]]}}, "notes_on_the_results": {"notes": ["With a gap as narrow as this crystal's, r²SCAN can put the wrong valley lowest, as it does in Ge.", "Through its 4 N, Li shares edges with 3 Y and 4 Hf, and corners with 2 Li (Li–N–Li 112°), 2 Y and 2 Hf. Through its 8 N, Y shares faces with 2 Y, edges with 3 Li and 10 Hf, and corners with 2 Li, 2 Y and 4 Hf. Through its 6 N, Hf shares edges with 2 Li, 5 Y and 5 Hf, and corners with 1 Li, 2 Y and 3 Hf (Hf–N–Hf 136 to 180°).", "No moments survive from a start with parallel spins.", "The band gap is indirect, from Γ to the zone-boundary point k = (0, 1, 0). The least direct gap lies at a point near k = (0, 0.83, 0). Here k is in the reciprocal axes of the conventional cell.", "At its size, the gap in r²SCAN is typically 20 to 40% too narrow, by our tests, and can be under half the real one."]}, "run_times": {"relaxation_and_ground_state": ["The learned potential PET-MAD, first guess at the structure, which DFT may not use (16 atoms): 9 s on 4 vCPUs (AMD EPYC).", "r²SCAN single point, 3 runs (16 atoms): from 15 s (80 k-points) to 41 s (192 k-points) on 4 vCPUs (Intel Xeon), summing to 84 s.", "r²SCAN relaxation (16 atoms, 96 k-points, 6 steps): 11 s on 16 vCPUs (Intel Xeon).", "r²SCAN single point with band energies (16 atoms, 180 k-points, bands at 124 k-points): 11 s on 16 vCPUs (Intel Xeon).", "r²SCAN single point with band energies (16 atoms, 180 k-points, bands at 15 k-points): 26 s on 4 vCPUs (Intel Xeon).", "r²SCAN+SOC single point with band energies (16 atoms, 80 k-points, bands at 11 k-points): 13 s on 16 vCPUs (Intel Xeon).", "Together these used 17 vCPU-minutes."]}}